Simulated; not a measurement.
{"formula": "FrGaS2", "space_group": "C2/c", "property": "refractive index and optical absorption", "method": {"name": "r²SCAN+rVV10 by independent particles, moved to HSE06's gap, without excitons, local fields, phonons or spin–orbit coupling", "program": "dft", "known_error": "In our tests on 54 crystals with direct gaps over 1.2 eV, it missed the refractive index measured below the gap by 3% on average, while Abbe numbers were about a quarter too high, and absorption near the edge was often only half the measured."}, "notes": ["The remaining notes are on the crystal's structure and ground state.", "Nearly all the compounds of Fr from which the hull is built are copies of like elements' compounds, so a missing competing phase is likelier than usual.", "The gap in r²SCAN+rVV10 is typically 20 to 30% too narrow, by our tests."], "structure": {"cell": {"a": 7.41, "b": 12.411, "c": 5.924, "beta": 113.16}, "sites": [["Fr", "4e", 0, 0.1454, 0.25], ["Ga", "4e", 0, 0.5026, 0.25], ["S", "8f", 0.1798, 0.4003, 0.0926]], "relaxed_in": "r²SCAN+rVV10", "starting_structure": "a guess, made by putting other elements into another crystal's structure, with its cell estimated from like compounds, by learned potentials and a fit to DFT's volumes"}, "values": {"refractive_index_at_long_wavelengths": 2.01, "electronic_permittivity": 4.04, "refractive_index_at_589_nm": 2.07, "refractive_index_at_589_nm_by_polarisation": {"perpendicular to the bc plane": 2.03, "along b": 2.03, "along c": 2.15}, "birefringence_at_long_wavelengths": 0.107, "birefringence_at_589_nm": 0.117, "abbe_number": 24, "onset_of_direct_absorption_at_1_per_μm_eV": 4.36, "onset_above_band_gap_eV": 0.21, "onset_of_direct_absorption_at_10_per_μm_eV": 4.9, "direct_absorption_at_589_nm_per_μm": 0, "efficiency_of_an_ideal_solar_cell_0.5_μm_thick_by_direct_absorption_percent": 0.0}, "ground_state": {"method": "r²SCAN+rVV10", "program": "dft", "energy_above_hull_meV_per_atom": 0, "magnetic_order": "none"}, "notes_on_the_results": {"notes": ["Every transition is moved up by 0.60 eV, which makes the least direct gap 4.16 eV, as in HSE06. That is also its band gap, to within 0.02 eV.", "The transition across r²SCAN+rVV10's least direct gap, at Γ, is forbidden or nearly so: its Kane energy 2|p|²/m is under 0.01 eV. The first transition at that point whose mean Kane energy is 1 eV or more lies 0.17 eV higher.", "Some polarisation reaches 1 per μm at 4.34 eV, and at 4.63 eV all of them do, a spread of 0.30 eV. The first polarisation lies at 7° from a and the last at 12° from c, 86° apart.", "Up to 11 eV, the mean ε₂, smoothed by 0.1 eV, has peaks of 7.8 at 6.6 eV and 8.0 at 7.1 eV.", "The onsets share the error of HSE06's gap. In our tests on crystals other than halides to which it gave 4 to 6 eV, HSE06 missed 14 measured band gaps by 0.4 eV on average, nearly always too narrow, and 28 edges of absorption by as much, either way."]}, "run_times": {"this_property": ["HSE06 single point with band energies (8 atoms, 24 k-points, bands at 6 k-points): 9 s on 16 vCPUs (AMD EPYC).", "r²SCAN+rVV10 single point with independent-particle optics, 2 runs (8 atoms, 80 k-points): 29 s (1 k-point for the optics, 22 empty bands) and 8.9 min (44 empty bands, k·p interpolation between the k-points) on 4 vCPUs.", "Together these used 40 vCPU-minutes."]}}